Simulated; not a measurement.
{"formula": "In2O3", "crystal": "In2O3", "space_group": "Ia-3", "property": "how much a point defect lowers the lattice thermal conductivity", "of": {"defect": "V on In's site", "site": "24d (0.2838, 0, 0.25)", "charge": 2, "unpaired_electrons": 0, "guest's_distance_from_that_site_in_r²SCAN_Å": 0.13, "masses_amu": {"V": 50.9, "In": 114.8}, "1e20_per_cm3_as_percent_of_the_atoms": 0.13}, "series": ["Defects on In's site in In2O3, at a charge of +2, as scatterers of heat", "V on In's site in In2O3, at each charge, as a scatterer of heat", "V on In's site in different crystals, at a charge of +2, as a scatterer of heat"], "method": {"programs": "VASP 6.6.1 for the forces, phono3py 4.13 for three-phonon scattering and the Boltzmann equation, FourPhonon 1.3 for four-phonon scattering, and our own scripts for the sum over the three lowest branches, isotope scattering (by Tamura's formula), relaxations, force constants and T-matrix", "steps": ["The defect's spin and starting structure were taken from a separate search of ours in VASP, among several structures. By that search's energies in r²SCAN, set against HSE06's band edges, this is its stable charge for Fermi levels from 0 to 1.68 eV above the valence-band top, in a gap of 2.61 eV.", "It was relaxed in r²SCAN in supercells of 80 and 160 sites, and from r²SCAN's structure in HSE06 and in PBEsol in 80, each at that method's own lattice constants, in a uniform background charge. Its distances and stretching constants are given for the large supercell in r²SCAN, and for the small one in the other two.", "In each of those, force constants were calculated for the guest and its first neighbours, and for any far-moved or spin-bearing atoms and their neighbours, by moves of ±0.02 Å, with symmetry used for equivalent atoms. In r²SCAN's small supercell that was done for the nearest 15 atoms, out to about the second neighbours, and every method takes the outer ones' part from there. HSE06 and PBEsol take the change from the small supercell to the large one from r²SCAN. Further out, to about 9 Å, the change in the force constants comes from the defect's strain and the pure crystal's third-order constants.", "Each phonon's rate of scattering is the T-matrix's, which holds to all orders for one defect in an endless crystal (after Mingo and others, 2010). It's averaged over the defect's orientations, multiplied by the concentration, and added to the phonon's other rates. A rate that is given for a frequency is a weighted mean over the phonons within about 12% of it, each scaled to it as the fourth power (or within about 20% and as the square, for the pure crystal's). So near a sharp resonance it can be far from the rate at that very frequency. Mass and bonds interfere, so their separate parts don't add up to the whole. A resonance here is a frequency at which one scattering channel's phase shift rises through an odd multiple of π/2, where that channel scatters as strongly as it can. It may be sharp or very broad, and is counted only if the shift goes on by at least 0.1π before it falls back. The shifts are found with the crystal's spectrum smoothed over about 0.2% of its highest frequency, so a resonance that needs a sharper feature of that spectrum, such as a flat band's edge, isn't counted. In 200 tests on coarser grids of frequencies and wavevectors, 96% gave the same result within 3%. In the others the lowest resonance moved by up to 60%, or was found on only one grid.", "The pure crystal was relaxed in each method, at 0 K and with no thermal expansion. HSE06's was relaxed in r²SCAN with the hybrid's change in the forces and stress added, as found in a supercell of 80 atoms.", "Its harmonic force constants come from moving each atom by ±0.02 Å, in r²SCAN in a supercell of 160 atoms. HSE06's and PBEsol's are those, plus the method's own difference from r²SCAN in 80 atoms. Each supercell has one k-point, away from Γ, and a cutoff of 420 eV. The dipoles' long-range part has VASP's Born charges in PBEsol, and the electronic permittivity in r²SCAN from our DFT code. It's multiplied by 1.06 in HSE06 and 0.88 in PBEsol, as fitted to their distant force constants.", "Its third- and fourth-order constants were fitted to the forces in small, randomly shaken supercells, in r²SCAN and in PBEsol. HSE06 has no fit of its own. It takes r²SCAN's, with the third order multiplied by 1.03, the ratio of the two methods' cubic forces in one shaken supercell.", "The conductivity is the lattice's alone, with three-phonon, four-phonon and natural isotope scattering, and is a mean over directions unless one is named. Relaxation times were summed over a mesh of 343 wavevectors, except in the three lowest branches, which our own script summed over 6,000 distinct ones that crowd towards Γ. There the three- and four-phonon rates are interpolated, with the three-phonon ones near Γ calculated on meshes two and four times as fine. For longer waves than were calculated, both are taken to fall as the square of the frequency. What the full solution of the Boltzmann equation adds to the relaxation times' result was taken from a mesh of 125 wavevectors, and the tunnelling between branches was added."], "known_error": "This method missed our pass mark against measurements at 300 K. For 11 impurities that give few free carriers, r²SCAN's added thermal resistivity is typically off by a factor of 1.6, either way, where the mark was 1.5. The worst three are off by 2.5 to 3, and the conductivity itself typically by 22%. Of 21 pairs of their samples that differ clearly, 15 are in the right order. A twelfth impurity gave no result. No oxide is in that check. It's much worse for dopants that give free carriers. For five in Si, 3C-SiC and GaN, the measured added resistivity is typically four times r²SCAN's, and can be far more, probably because the carriers' own scattering is left out. So these values aren't those of a crystal with that many free carriers. The change in the force constants is cut off beyond the nearest atoms, in every method alike. Against r²SCAN's own forces for a frozen sound wave, on ten dopants, that put the bonds' part of the scattering off by about 10% in the middle of the acoustic band, and by a typical factor of 1.5 (2.7 at worst) at the lowest frequencies tested, either way. Against published calculations of 12 defects, r²SCAN's added resistivity is within 40% for nine. For three shallow dopants it's about two to four times smaller than theirs, which we haven't explained."}, "results": {"r²SCAN": {"mean_conductivity_at_300_K_without_free_carriers_W_per_m_K": {"pure": 12.9, "1e17 per cm³": 12.9, "1e18 per cm³": 12.9, "1e19 per cm³": 12.6, "1e20 per cm³": 10.8, "1e21 per cm³": 6.4}, "defects_per_cm3_that_lower_it_by": {"a tenth": 5.2e+19, "half": 9.8e+20}, "with_1e20_defects_per_cm3": {"fall_at_300_K_percent": 16, "added_thermal_resistivity_at_300_K_m_K_per_kW": 15, "conductivity_at_300_K_with_part_of_the_scattering_W_per_m_K": {"the change of mass alone": 12.5, "the change of the bonds alone": 10.7}, "other_conductivities_W_per_m_K": {"at 200 K": {"pure": 22.4, "with_defects": 16.9}, "at 400 K": {"pure": 9.29, "with_defects": 8.18}, "at 600 K": {"pure": 6.12, "with_defects": 5.65}, "with boundaries that limit free paths to 20 nm, at 300 K": {"pure": 3.85, "with_defects": 3.32}, "with boundaries that limit free paths to 100 nm, at 300 K": {"pure": 6.41, "with_defects": 5.28}, "with boundaries that limit free paths to 1000 nm, at 300 K": {"pure": 10.1, "with_defects": 8.31}}, "below_which_half_of_the_heat_is_carried_by_relaxation_times_at_300_K": {"frequency_THz": {"pure": 1.6}, "free_path_nm": {"pure": 140}}, "mean_scattering_rates_of_phonons_at_300_K_per_ns": {"0.5 THz": {"by_the_defects": 0.055, "by_their_mass_alone": 0.0048, "by_their_bonds_alone": 0.05, "in_the_pure_crystal": 4.0}, "1 THz": {"by_the_defects": 0.82, "by_their_mass_alone": 0.073, "by_their_bonds_alone": 0.78, "in_the_pure_crystal": 14}, "1.5 THz": {"by_the_defects": 4.1, "by_their_mass_alone": 0.36, "by_their_bonds_alone": 4.2, "in_the_pure_crystal": 30}, "2 THz": {"by_the_defects": 14, "by_their_mass_alone": 1.1, "by_their_bonds_alone": 16, "in_the_pure_crystal": 52}, "3 THz": {"by_the_defects": 94, "by_their_mass_alone": 6.0, "by_their_bonds_alone": 97, "in_the_pure_crystal": 110}, "4 THz": {"by_the_defects": 100, "by_their_mass_alone": 24, "by_their_bonds_alone": 99, "in_the_pure_crystal": 190}}}, "lowest_resonance": {"frequency_THz": 4.0}, "the_guest's_neighbours": [{"to": "2 O", "distance_Å": 1.8, "stretching_constant_eV_per_Å2": 11.5}, {"to": "2 O", "distance_Å": 1.83, "stretching_constant_eV_per_Å2": 9.5}, {"to": "2 O", "distance_Å": 2.25, "stretching_constant_eV_per_Å2": -1.8}], "In's_neighbours_in_the_pure_crystal": [{"to": "2 O", "distance_Å": 2.14, "stretching_constant_eV_per_Å2": 6.1}, {"to": "2 O", "distance_Å": 2.21, "stretching_constant_eV_per_Å2": 3.6}, {"to": "2 O", "distance_Å": 2.23, "stretching_constant_eV_per_Å2": 3.3}], "principal_stiffnesses_against_moving_that_atom_alone_eV_per_Å2": {"V": [25.2, 28.8, 32.5], "In in the pure crystal": [12.9, 16.6, 19.3]}}, "HSE06": {"mean_conductivity_at_300_K_without_free_carriers_W_per_m_K": {"pure": 12.3, "1e17 per cm³": 12.3, "1e18 per cm³": 12.3, "1e19 per cm³": 11.9, "1e20 per cm³": 9.99, "1e21 per cm³": 5.72}, "defects_per_cm3_that_lower_it_by": {"a tenth": 4.2e+19, "half": 8e+20}, "with_1e20_defects_per_cm3": {"fall_at_300_K_percent": 19, "added_thermal_resistivity_at_300_K_m_K_per_kW": 19, "conductivity_at_300_K_with_part_of_the_scattering_W_per_m_K": {"the change of mass alone": 12.0, "the change of the bonds alone": 9.87}, "other_conductivities_W_per_m_K": {"at 200 K": {"pure": 21.1, "with_defects": 15.3}, "at 400 K": {"pure": 8.93, "with_defects": 7.67}, "at 600 K": {"pure": 5.99, "with_defects": 5.43}, "with boundaries that limit free paths to 20 nm, at 300 K": {"pure": 3.85, "with_defects": 3.24}, "with boundaries that limit free paths to 100 nm, at 300 K": {"pure": 6.29, "with_defects": 5.02}, "with boundaries that limit free paths to 1000 nm, at 300 K": {"pure": 9.77, "with_defects": 7.73}}, "below_which_half_of_the_heat_is_carried_by_relaxation_times_at_300_K": {"frequency_THz": {"pure": 1.6}, "free_path_nm": {"pure": 130}}, "mean_scattering_rates_of_phonons_at_300_K_per_ns": {"0.5 THz": {"by_the_defects": 0.069, "by_their_mass_alone": 0.0045, "by_their_bonds_alone": 0.066, "in_the_pure_crystal": 4.2}, "1 THz": {"by_the_defects": 1.1, "by_their_mass_alone": 0.068, "by_their_bonds_alone": 1.0, "in_the_pure_crystal": 14}, "1.5 THz": {"by_the_defects": 5.3, "by_their_mass_alone": 0.34, "by_their_bonds_alone": 5.5, "in_the_pure_crystal": 32}, "2 THz": {"by_the_defects": 19, "by_their_mass_alone": 1.0, "by_their_bonds_alone": 22, "in_the_pure_crystal": 55}, "3 THz": {"by_the_defects": 130, "by_their_mass_alone": 5.9, "by_their_bonds_alone": 130, "in_the_pure_crystal": 120}, "4 THz": {"by_the_defects": 120, "by_their_mass_alone": 24, "by_their_bonds_alone": 120, "in_the_pure_crystal": 210}}}, "lowest_resonance": {"frequency_THz": 3.1}, "the_guest's_neighbours": [{"to": "2 O", "distance_Å": 1.77, "stretching_constant_eV_per_Å2": 12.7}, {"to": "2 O", "distance_Å": 1.81, "stretching_constant_eV_per_Å2": 9.3}, {"to": "2 O", "distance_Å": 2.28, "stretching_constant_eV_per_Å2": -2.5}], "In's_neighbours_in_the_pure_crystal": [{"to": "2 O", "distance_Å": 2.13, "stretching_constant_eV_per_Å2": 5.9}, {"to": "2 O", "distance_Å": 2.21, "stretching_constant_eV_per_Å2": 3.4}, {"to": "2 O", "distance_Å": 2.22, "stretching_constant_eV_per_Å2": 3.3}], "principal_stiffnesses_against_moving_that_atom_alone_eV_per_Å2": {"V": [27.2, 31.6, 35.0], "In in the pure crystal": [12.9, 16.7, 19.6]}}, "PBEsol": {"mean_conductivity_at_300_K_without_free_carriers_W_per_m_K": {"pure": 12.2, "1e17 per cm³": 12.2, "1e18 per cm³": 12.2, "1e19 per cm³": 11.9, "1e20 per cm³": 10.2, "1e21 per cm³": 6.01}, "defects_per_cm3_that_lower_it_by": {"a tenth": 5e+19, "half": 9.5e+20}, "with_1e20_defects_per_cm3": {"fall_at_300_K_percent": 17, "added_thermal_resistivity_at_300_K_m_K_per_kW": 16, "conductivity_at_300_K_with_part_of_the_scattering_W_per_m_K": {"the change of mass alone": 11.9, "the change of the bonds alone": 10.1}, "other_conductivities_W_per_m_K": {"at 200 K": {"pure": 21.1, "with_defects": 15.8}, "at 400 K": {"pure": 8.81, "with_defects": 7.73}, "at 600 K": {"pure": 5.85, "with_defects": 5.39}, "with boundaries that limit free paths to 20 nm, at 300 K": {"pure": 3.67, "with_defects": 3.15}, "with boundaries that limit free paths to 100 nm, at 300 K": {"pure": 6.1, "with_defects": 5.0}, "with boundaries that limit free paths to 1000 nm, at 300 K": {"pure": 9.62, "with_defects": 7.83}}, "below_which_half_of_the_heat_is_carried_by_relaxation_times_at_300_K": {"frequency_THz": {"pure": 1.5}, "free_path_nm": {"pure": 130}}, "mean_scattering_rates_of_phonons_at_300_K_per_ns": {"0.5 THz": {"by_the_defects": 0.066, "by_their_mass_alone": 0.0052, "by_their_bonds_alone": 0.062, "in_the_pure_crystal": 4.2}, "1 THz": {"by_the_defects": 0.99, "by_their_mass_alone": 0.079, "by_their_bonds_alone": 0.95, "in_the_pure_crystal": 14}, "1.5 THz": {"by_the_defects": 4.8, "by_their_mass_alone": 0.39, "by_their_bonds_alone": 5.0, "in_the_pure_crystal": 31}, "2 THz": {"by_the_defects": 18, "by_their_mass_alone": 1.2, "by_their_bonds_alone": 20, "in_the_pure_crystal": 56}, "3 THz": {"by_the_defects": 100, "by_their_mass_alone": 6.4, "by_their_bonds_alone": 100, "in_the_pure_crystal": 120}, "4 THz": {"by_the_defects": 100, "by_their_mass_alone": 24, "by_their_bonds_alone": 100, "in_the_pure_crystal": 190}}}, "lowest_resonance": {"frequency_THz": 3.8}, "the_guest's_neighbours": [{"to": "2 O", "distance_Å": 1.8, "stretching_constant_eV_per_Å2": 10.8}, {"to": "2 O", "distance_Å": 1.83, "stretching_constant_eV_per_Å2": 8.6}, {"to": "2 O", "distance_Å": 2.24, "stretching_constant_eV_per_Å2": -1.4}], "In's_neighbours_in_the_pure_crystal": [{"to": "2 O", "distance_Å": 2.14, "stretching_constant_eV_per_Å2": 5.8}, {"to": "2 O", "distance_Å": 2.21, "stretching_constant_eV_per_Å2": 3.5}, {"to": "2 O", "distance_Å": 2.23, "stretching_constant_eV_per_Å2": 3.3}], "principal_stiffnesses_against_moving_that_atom_alone_eV_per_Å2": {"V": [23.9, 27.4, 31.3], "In in the pure crystal": [12.3, 15.7, 18.3]}}}, "agreement": "At 300 K, 1e20 of these defects per cm³ lower the mean conductivity by 16% in r²SCAN, 19% in HSE06 and 17% in PBEsol. So the methods roughly agree on the added resistivity, whose largest value is 1.25 times the smallest. Beside that of the In that it replaces, the guest's mean stiffness is 77% higher in r²SCAN, 91% higher in HSE06 and 78% higher in PBEsol. In every method the change of the bonds alone scatters more than that of mass. The lowest resonance is at 4.0 THz in r²SCAN, 3.1 THz in HSE06 and 3.8 THz in PBEsol.", "structure": {"host": {"cell_in_Å": {"r²SCAN": {"a": 10.176}, "HSE06": {"a": 10.151}, "PBEsol": {"a": 10.17}}, "sites_in_r²SCAN": [["In", "8a", 0.0, 0.0, 0.0], ["In", "24d", 0.2838, 0.0, 0.25], ["O", "48e", 0.0954, 0.1402, 0.6321]], "starting_structure": "a measured one from the Crystallography Open Database"}, "the_guest's_place_in_r²SCAN_as_fractions_of_the_cell": [0.271, 0.0, 0.25], "nearby_atoms_in_r²SCAN_in_Å_from_the_guest_with_x_along_a_and_y_in_the_plane_of_a_and_b": [["V", 0.0, 0.0, 0.0], ["O", -1.27, 0.86, 0.95], ["O", -1.27, -0.86, -0.95], ["O", 0.65, 1.13, -1.28], ["O", 0.65, -1.13, 1.28], ["O", 1.31, -1.39, -1.18], ["O", 1.31, 1.39, 1.18], ["In", -0.17, 2.22, 2.56], ["In", -0.17, -2.21, -2.56], ["In", 2.35, -0.05, -2.52], ["In", 2.35, 0.05, 2.52], ["In", 2.34, 2.53, -0.28], ["In", 2.34, -2.53, 0.28]]}, "notes": {"on all the methods": ["These values are for this defect alone, spread at random, with no clusters or precipitates. The higher concentrations may be far more than the crystal can dissolve.", "A charged defect comes with free carriers or with other defects that balance its charge, and their own scattering is left out, as is any heat that carriers conduct. For a shallow dopant, the free carriers can scatter more than the dopant does.", "The charge's pull on the ions is included only within the supercell. In 16 tests in r²SCAN, carrying it on to 11 Å by Coulomb's law typically raised the added resistivity by about 10% (from −4 to +21%), so it's probably a little low here, unless other charges screen that pull. The rates at the lowest frequencies typically rose by half, and at most nearly threefold, while some others fell. In 56 more tests it moved the lowest resonance by over 10% in about a tenth, and at most by a factor of two.", "Spin–orbit coupling is left out.", "In r²SCAN, the added resistivity at 1e20 per cm³ changes by 3.1% without the finest mesh of wavevectors, by relaxation times, and by 2.5% if the second neighbours' own force constants come from the strain alone.", "The pure crystal's own force constants and scattering rates were calculated once beforehand, in 3,267 core-hours, which the runs below leave out.", "VASP prints its BRMIX warning once in a charged cell's first, rough run, since that starts from neutral atoms' density. That one is harmless."]}, "run_times": ["r²SCAN relaxation in VASP (80 atoms): 1,175 s on 16 vCPUs (AMD EPYC).", "r²SCAN force constants in VASP, 3 runs (80 atoms): 1,173 to 4,937 s each on 16 vCPUs (AMD EPYC).", "the change in the force constants, and the supercell's stability, 4 runs: 2 to 3 s each on 4 vCPUs (AMD EPYC, Intel Xeon).", "r²SCAN relaxation in VASP, 2 runs (160 atoms): 573 to 2,301 s each on 32 vCPUs (Intel Xeon).", "r²SCAN force constants in VASP, 7 runs (160 atoms): 2,868 to 5,737 s each on 32 vCPUs (AMD EPYC).", "the T-matrix, and the Boltzmann equation in phono3py, 3 runs: 259 to 292 s each on 16 vCPUs (AMD EPYC, Intel Xeon).", "the scattering's phase shifts, for any resonances, 3 runs: 77 to 111 s each on 16 vCPUs (AMD EPYC).", "HSE06 relaxation in VASP (80 atoms): 1,362 s on 32 vCPUs (AMD EPYC).", "HSE06 force constants in VASP, 7 runs (80 atoms): 1,262 to 2,347 s each on 32 vCPUs (AMD EPYC, Intel Xeon).", "PBEsol relaxation in VASP (80 atoms): 364 s on 16 vCPUs (Intel Xeon).", "PBEsol force constants in VASP (80 atoms): 2,167 s on 16 vCPUs (Intel Xeon)."]}